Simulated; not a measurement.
{"material": "amorphous Ge₁₆Se₆₄Te₂₀", "family": "infrared chalcogenide glasses", "design": {"base": "Se", "second": "Te", "second_percent": 20, "third": "Ge", "third_percent": 16, "fourth": null, "fourth_percent": 0}, "nominal_atomic_percent": {"Ge": 16.0, "Se": 64.0, "Te": 20.0}, "method": "One cell of this glass, which learned potentials quenched from the melt and DFT then relaxed. One cell's values scatter about the glass's. The melts were cooled under a load, which was chosen to bring six trial glasses near their measured densities. So fast a quench leaves more disorder than a real glass has, and the composition may really crystallise or unmix. VASP then calculated the cells in r²SCAN+rVV10 at one k-point, without spin. A cell counts as relaxed if no force is over 0.15 eV/Å. A learned potential proposes how the ions follow a strain or a field, and directions in which it slides are pinned. That can leave one cell's modulus a fifth too high. The moduli are Voigt's averages, an upper bound. Neighbours are counted within 0.4 Å of the sum of their covalent radii but not across four-membered rings, and their means are over the atoms. The mean bond length averages each kind of bond's median. The formation energy is from the elements' crystals and molecules, whose runs had their own cutoff and k-meshes, with no correction. The electrons' responses are plain r²SCAN's. The spectrum is of independent electrons on a finer mesh, with the empty bands raised by HSE06's shift. Tauc's line is fitted where α is 100,000 to 400,000 per cm. The index is at 1550 nm, from that spectrum alone. The index leaves out the defects' absorption, below the Tauc gap or under 0.25 eV in r²SCAN. A nearly gapless cell's index can be a fifth from the others'.", "check_against_measurements": {"summary": "Against measurements on chalcogenide films and glasses, this method's mean error, and its root-mean-square error in a change, were: density 3% low and 4% (32 cases, and 1 with no value); Young's modulus 14% low and 20% (32 cases); index 7% high and 11% (18 cases); dielectric constant κ 4% high and 24% (8 cases, and 2 with no value); Tauc gap 22% low and 29% (27 cases). Over amorphous materials of all sorts, they were 1% high and 2% for 50 bond lengths, and 1% high and 13% for 53 coordination numbers. Between like materials the Tauc gap did no better than predicting no change. There were too few cases to judge dielectric constant κ. No formation energy or thermal conductivity was compared.", "properties": {"density": {"bar": "met", "least_change_taken_as_resolved": "10%"}, "Young's modulus": {"bar": "missed, with an error in a change of 20%, against a bar of 13% and 44% for predicting no change", "least_change_taken_as_resolved": "22%"}, "refractive index": {"bar": "missed, with an error in a change of 11%, against a bar of 3.5% and 22% for predicting no change", "least_change_taken_as_resolved": "13%"}, "mean bond length": {"bar": "missed, with an error in a change of 2.7% among films, against a bar of 2% and 22% for predicting no change", "least_change_taken_as_resolved": "4%"}, "mean coordination number": {"bar": "missed, with an error in a change of 13% (15% among films), against a bar of 10% and 69% for predicting no change", "least_change_taken_as_resolved": "17%"}}, "failed": {"Tauc gap, between like materials": "an error in a change of 29%, against a bar of 9% and 24% for predicting no change"}}, "atoms_in_the_cell": {"Ge": 16, "Se": 64, "Te": 20}, "density_g_per_cm3": 4.558, "youngs_modulus_gpa": 13.566, "mean_coordination": 2.34, "mean_bond_length_angstrom": 2.449, "formation_energy_ev_per_atom": -0.049, "static_dielectric_constant": 10.892, "refractive_index": 2.849, "tauc_gap_ev": 1.257, "bulk_modulus_gpa": 11.466, "shear_modulus_gpa": 5.206, "electronic_dielectric_constant": 7.75, "hse06_gap_between_levels_at_gamma_ev": 1.458, "failures": [], "structure_from_the_learned_potential": {"cubic_cell_side_angstrom": 14.76, "positions_angstrom": {"Ge": [[14.584, 14.617, 11.309], [2.305, 8.645, 2.135], [6.3, 8.589, 8.123], [5.059, 14.547, 0.411], [9.524, 1.6, 6.366], [2.175, 5.554, 10.654], [2.173, 0.126, 13.165], [4.721, 11.991, 8.01], [2.361, 13.631, 5.93], [11.708, 14.336, 10.474], [13.923, 7.616, 3.291], [1.731, 7.481, 13.064], [11.56, 9.526, 1.589], [1.942, 4.035, 7.39], [9.322, 13.635, 7.768], [1.408, 2.009, 4.418]], "Se": [[5.8, 8.975, 0.935], [0.955, 10.493, 1.478], [5.489, 12.268, 5.765], [0.001, 13.912, 5.758], [3.45, 7.404, 11.388], [1.215, 6.0, 8.522], [11.514, 9.321, 7.091], [9.293, 9.809, 4.351], [8.113, 0.946, 8.155], [8.734, 14.749, 11.941], [13.621, 0.186, 9.17], [2.062, 10.769, 14.188], [0.67, 1.794, 12.411], [4.233, 9.726, 8.537], [0.158, 3.233, 6.053], [12.402, 6.302, 4.535], [2.235, 2.356, 9.026], [11.642, 7.236, 0.919], [1.876, 3.78, 2.908], [3.292, 11.811, 4.802], [3.584, 3.622, 10.471], [5.923, 9.765, 11.975], [7.151, 6.412, 13.668], [11.829, 2.51, 14.203], [10.698, 3.671, 6.3], [0.53, 5.549, 12.379], [1.39, 7.668, 4.108], [12.778, 3.401, 10.85], [12.54, 4.994, 9.112], [2.533, 6.917, 0.485], [4.541, 9.264, 2.832], [12.365, 11.124, 14.757], [9.279, 8.806, 13.8], [9.37, 13.357, 3.36], [2.712, 13.272, 8.238], [7.029, 13.112, 2.929], [1.724, 13.23, 11.503], [13.964, 6.922, 1.006], [1.473, 14.485, 0.631], [3.293, 13.121, 1.181], [5.579, 4.66, 13.031], [13.054, 11.042, 6.993], [0.588, 9.54, 12.809], [8.427, 9.495, 8.789], [3.371, 0.921, 5.183], [4.468, 0.662, 13.009], [12.787, 13.607, 12.45], [8.171, 1.482, 4.346], [8.141, 11.952, 6.732], [10.406, 1.472, 10.988], [13.086, 9.835, 3.401], [6.705, 6.725, 1.146], [14.694, 0.264, 3.689], [13.133, 3.776, 2.599], [6.174, 8.195, 5.779], [11.074, 14.58, 6.43], [3.796, 4.692, 6.045], [10.314, 4.719, 8.41], [10.386, 12.338, 14.486], [6.29, 12.848, 9.609], [9.219, 9.682, 1.992], [7.215, 4.908, 7.723], [10.297, 12.613, 9.694], [13.833, 2.604, 0.65]], "Te": [[8.536, 7.526, 5.169], [7.414, 3.932, 4.232], [9.185, 7.441, 10.261], [11.246, 8.635, 11.61], [5.561, 3.102, 6.916], [14.161, 10.953, 9.368], [10.458, 14.407, 1.314], [13.088, 7.3, 6.865], [9.224, 4.393, 2.114], [5.948, 6.317, 9.442], [3.509, 3.275, 0.989], [8.233, 10.717, 12.589], [11.624, 4.614, 12.816], [5.146, 12.182, 11.799], [7.136, 3.228, 11.711], [10.984, 2.535, 3.203], [8.073, 1.603, 13.763], [13.659, 8.363, 9.94], [5.544, 1.804, 2.019], [6.882, 12.66, 0.392]]}}, "structure_relaxed_by_dft": {"cubic_cell_side_angstrom": 14.728, "positions_angstrom": {"Ge": [[14.507, 14.368, 11.265], [2.448, 8.636, 2.224], [6.159, 8.601, 7.723], [4.965, 14.556, 0.56], [9.381, 1.797, 6.149], [2.289, 5.416, 10.78], [2.1, 14.701, 13.25], [4.364, 11.864, 7.854], [1.856, 13.448, 5.861], [11.644, 14.252, 10.232], [14.145, 7.628, 3.504], [1.869, 7.309, 13.226], [11.849, 9.7, 1.97], [1.854, 3.928, 7.481], [9.141, 13.798, 7.49], [1.104, 1.961, 4.482]], "Se": [[5.65, 9.21, 0.518], [1.039, 10.455, 1.573], [4.984, 12.257, 5.59], [14.235, 13.768, 5.619], [3.529, 7.317, 11.501], [1.201, 5.881, 8.71], [12.074, 9.799, 7.333], [9.598, 9.5, 4.766], [8.084, 1.196, 8.044], [8.674, 14.701, 11.857], [13.662, 0.157, 9.095], [2.159, 10.639, 14.222], [0.505, 1.57, 12.502], [4.053, 9.544, 8.326], [14.713, 3.214, 6.216], [12.47, 6.432, 4.711], [2.337, 2.245, 9.081], [11.709, 7.433, 1.227], [1.747, 3.743, 3.008], [2.821, 11.625, 4.737], [3.715, 3.521, 10.501], [6.208, 9.588, 11.633], [7.307, 6.474, 13.475], [11.711, 2.662, 14.31], [10.483, 3.895, 6.176], [0.753, 5.294, 12.601], [1.675, 7.628, 4.265], [12.8, 3.17, 10.744], [12.382, 4.81, 9.081], [2.635, 6.802, 0.699], [4.676, 9.495, 2.592], [12.606, 11.307, 0.381], [10.157, 8.962, 13.121], [9.259, 13.563, 3.602], [2.233, 12.951, 8.185], [7.056, 12.681, 2.917], [1.73, 13.051, 11.557], [14.035, 7.007, 1.196], [1.41, 14.17, 0.723], [3.344, 12.95, 1.281], [5.685, 4.672, 13.282], [14.128, 10.86, 7.49], [0.593, 9.303, 13.017], [8.221, 9.723, 8.233], [3.001, 0.728, 5.219], [4.376, 0.616, 13.099], [12.628, 13.227, 12.141], [8.024, 1.587, 4.136], [7.886, 12.264, 6.321], [10.438, 1.417, 10.948], [13.439, 9.898, 3.733], [7.233, 7.406, 0.846], [14.261, 0.36, 3.658], [13.036, 3.958, 2.711], [6.054, 8.034, 5.435], [10.968, 0.028, 6.24], [3.607, 4.572, 6.004], [10.146, 4.506, 8.476], [10.464, 12.227, 0.041], [5.979, 12.835, 9.338], [9.598, 10.224, 2.525], [7.109, 4.883, 7.409], [10.132, 12.653, 9.332], [13.771, 2.799, 0.744]], "Te": [[8.452, 7.261, 4.974], [7.249, 4.098, 3.991], [8.894, 7.719, 9.814], [11.129, 9.409, 10.719], [5.424, 3.043, 6.897], [0.297, 10.22, 9.902], [10.403, 14.374, 1.479], [12.972, 7.362, 7.048], [8.978, 4.392, 1.828], [6.193, 6.406, 9.287], [3.113, 3.064, 0.987], [8.397, 10.673, 12.533], [11.623, 4.522, 12.621], [5.218, 11.928, 11.587], [7.146, 3.267, 11.837], [10.851, 2.767, 3.14], [8.269, 1.589, 13.773], [13.543, 7.979, 10.297], [5.302, 1.86, 2.136], [6.926, 12.861, 0.429]]}}, "run_times": ["melt and quench on a learned NEP in LAMMPS, and an anneal on PET-MAD-S 1.6, 6 runs (100 atoms): 767 to 1,535 s each on 4 vCPUs (AMD EPYC, Intel Xeon).", "r²SCAN+rVV10 relaxation in VASP, 6 runs (100 atoms): 934 to 1,643 s each on 16 vCPUs (AMD EPYC).", "r²SCAN response to a field in VASP, with no result, 2 runs: 140 to 226 s each on 16 vCPUs (AMD EPYC).", "r²SCAN+rVV10 elastic constants in VASP, 6 runs (100 atoms): 1,007 to 2,092 s each on 16 vCPUs (AMD EPYC, Intel Xeon).", "HSE06 levels in VASP, 4 runs (100 atoms): 164 to 2,286 s each on 16 vCPUs (AMD EPYC, Intel Xeon).", "r²SCAN optical spectrum in VASP, 4 runs (100 atoms): 897 to 1,235 s each on 16 vCPUs (AMD EPYC).", "r²SCAN response to a field in VASP, 2 runs (100 atoms): 1,912 to 2,075 s each on 16 vCPUs (AMD EPYC).", "r²SCAN+rVV10 force constants in VASP, 2 runs (100 atoms): 409 to 508 s each on 16 vCPUs (AMD EPYC)."]}